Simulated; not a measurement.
{"formula": "Cu2ZrTe3", "space_group": "C2/m", "property": "point defect", "of": {"defect": "Mg on Cu's site", "site": ["Cu", "4i", 0.0487, 0, 0.1482]}, "method": {"name": "HSE06 supercell at one k-point, with the atoms held where r²SCAN+rVV10 left them after a search in PBEsol, and corrected for its size", "program": "VASP 6.6.1, with our DFT code for the band gap and the permittivities, and pydefect 0.10.1 for the correction", "known_error": "Twenty donors' levels were 0.13 eV from measured ones on average, but the eight deeper than 0.1 eV were 0.3 off and the worst 1.2; those tests had no host whose gap r²SCAN closes."}, "notes": ["A shallow level's depth isn't the hybrid's own, since the model takes its mass and permittivity from the study in r²SCAN.", "The remaining notes are on the crystal's structure and ground state.", "r²SCAN+rVV10 puts Cu's and Ag's filled d levels too high, so such a compound's gap is typically 0.6 to 1.1 eV too narrow, and can close."], "caution": "Some of these results are doubtful; see the notes after them.", "values": {"host_band_gap_eV": 0.3, "stable_charges": [1, 0], "transition_levels": [{"charges": "+1/0", "above_valence_band_eV": 0.24, "below_conduction_band_eV": 0.06, "kind": "shallow donor"}]}, "structure": {"cell": {"a": 20.375, "b": 4.062, "c": 7.289, "beta": 98.83}, "sites": [["Cu", "4i", 0.0487, 0, 0.1482], ["Cu", "4i", 0.2857, 0, 0.576], ["Zr", "4i", 0.3539, 0, 0.9493], ["Te", "4i", 0.079, 0, 0.8171], ["Te", "4i", 0.2499, 0, 0.2204], ["Te", "4i", 0.4154, 0, 0.6372]], "relaxed_in": "r²SCAN+rVV10", "starting_structure": "a calculated one from the Materials Project"}, "ground_state": {"method": "r²SCAN+rVV10", "program": "our DFT code", "energy_above_hull_meV_per_atom": 0, "magnetic_order": "none"}, "notes_on_the_results": {"notes": ["Charges from +1 to −1 were calculated, in a supercell of 48 atoms whose images lie 10.9 Å apart. There, at one mean-value k-point, away from Γ, VASP relaxed eleven defect structures with PBEsol, and then, with r²SCAN+rVV10, the best at each charge that the defect held. A relaxation stops, often at its first step in the second functional, once it is predicted to gain under 4 meV more in the first or 8 meV in the second, and that gain is counted. One that runs out of steps may have up to 50 meV left. The size correction (after Kumagai and Oba) uses a static permittivity of 11 to 21 by axis, from our DFT code's perturbation theory with r²SCAN. That functional gives this crystal next to no gap, so the permittivity is a rough one, from a coarse k-mesh that avoids the points of high symmetry, and with the response to a field in HSE06. Of two sites it is on the one that is lowest at a charge of +1, by 0.06 eV in PBEsol. Its other charges were started only there, and on another site its levels may differ.", "VASP then ran HSE06 on two of the defect's structures and on the perfect cell, with the atoms held. Those are the states that were stable in r²SCAN or might become so, and the hybrid hasn't tested any other charge. The valence-band top is the perfect cell's highest level, moved by r²SCAN's step from its k-point to the true top, and the gap of 0.3 eV is HSE06's by our DFT code. Spin–orbit coupling is left out, and may narrow that gap by up to a few tenths of an eV.", "As the Fermi level rises through the gap, the defect's charge goes from +1 to 0. (+1/0) is shallow: no deeper state of its electron was found, and a hydrogen-like model with a calculated band mass of 0.94 free-electron masses binds it by roughly 0.06 eV. No negative state was found to be stable in the gap.", "Counting from the valence-band top, the study from r²SCAN+rVV10's energies, in the same gap, has (+1/0) shallow, about 0.06 eV from the conduction-band bottom by a hydrogen-like model.", "At a charge of +1, it has 4 Te at 2.68 to 2.80 Å and 1 Cu at 2.83 Å, where Cu had 4 Te at 2.58 to 2.65 Å, 1 Cu at 2.70 Å and 2 Zr at 3.00 Å (of which 2 Zr are now 3.35 Å away), and lies 0.4 Å off the site.", "In HSE06 some of the charge is in a band at a charge of 0, so that state is left out.", "At a charge of −1 the extra electrons spread widely from each of the search's usual starting structures that settled in PBEsol, whose conduction band lies too low. A DX centre isn't ruled out.", "These further numbers aren't settled. A state at a charge of 0 isn't counted, since some of the charge is in a band. If it is counted, then by HSE06's own states, at +1 and 0, (+1/0) lies 0.31 eV inside the conduction band. The energy of so spread an electron depends on the cell. At its one k-point, the perfect crystal's lowest empty level lies 0.65 eV above the conduction-band bottom, and the electron gains up to 0.11 eV by exchange with itself.", "With so narrow a gap in r²SCAN the bands are far from parabolic, so the band mass is rough, and so is a shallow level's depth. Only the nearest neighbours are listed, so longer bonds may be left out.", "In r²SCAN+rVV10 the crystal's bands meet or nearly do, so its step to the valence-band top is rough."]}, "run_times": {"this_property": ["Our DFT code, r²SCAN single point (12 atoms, 36 k-points): 10 s on 4 vCPUs (AMD EPYC).", "Our DFT code, r²SCAN single point (12 atoms, 360 k-points): 16 s on 16 vCPUs (AMD EPYC).", "Our DFT code, r²SCAN single point with band energies, 3 runs (12 atoms, 160 k-points): from 10 s (bands at 21 k-points) to 22 s (bands at 233 k-points) on 16 vCPUs (AMD EPYC), summing to 43 s.", "Our DFT code, r²SCAN single point with band energies (12 atoms, 80 k-points, bands at 4 k-points): 20 s on 4 vCPUs (AMD EPYC).", "Our DFT code, HSE06 single point with band energies, 4 runs (12 atoms, 64 k-points): from 6.2 min (bands at 3 k-points) to 8.2 min (bands at 11 k-points) on 16 vCPUs (AMD EPYC), summing to 30 min.", "Our DFT code, HSE06 single point (12 atoms, 64 k-points): 3.6 min on 16 vCPUs (AMD EPYC).", "Our DFT code, r²SCAN DFPT permittivity and Born charges with their ground state, stopped by an error (12 atoms, 36 k-points): 4.5 min on 16 vCPUs (AMD EPYC).", "Our DFT code, HSE06 DFPT permittivity and Born charges with their ground state (12 atoms, 36 k-points): 46 min on 32 vCPUs (AMD EPYC).", "Our DFT code, r²SCAN DFPT Γ-point phonons with their ground state (12 atoms, 36 k-points): 19 min on 16 vCPUs (AMD EPYC).", "pydefect, finite-size charge corrections, 11 runs: 2 to 3 s each on 4 vCPUs (AMD EPYC), summing to 31 s.", "Its runs, timed or not, include those on the perfect crystal, and the semilocal search for the defect's structures."]}}